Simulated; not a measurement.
{"formula": "Ta2V3Mn", "space_group": "P6_3/mmc", "property": "electric field gradients and quadrupole couplings", "method": {"name": "r²SCAN", "program": "dft", "known_error": "In our tests on 74 crystals, 83 quadrupole couplings of various elements lay typically 10% from the measured ones, and within 25% four times in five, though small ones can be far off."}, "notes": ["The gradients are for atoms at rest. Vzz is the tensor's principal value of largest size. A coupling is the size of eQVzz/h, for the isotope's tabulated quadrupole moment Q (Stone, IAEA, INDC(NDS)-0833, 2021).", "Spin–orbit coupling is left out, which can move the gradients at and beside Ta. In our tests it moved some heavy elements' by next to nothing, and Bi's in Bi₂Se₃ by over half."], "caution": "Some of these results are doubtful; see the notes after them.", "structure": {"cell": {"a": 5.045, "c": 7.862}, "sites": [["Ta", "4f", "1/3", "2/3", 0.0594], ["V", "6h", 0.8332, 0.6664, 0.25], ["Mn", "2a", 0, 0, 0]], "relaxed_in": "r²SCAN", "starting_structure": "a calculated one from the Open Quantum Materials Database"}, "values": {"sites": {"Ta": {"Vzz_1e21_V_per_m2": -3.75, "asymmetry": 0.0, "isotope": "181Ta", "quadrupole_coupling_size_MHz": 288, "highest_NQR_line_MHz": 61.7}, "V": {"Vzz_1e21_V_per_m2": -0.56, "asymmetry": 0.19, "Vzz_axis": "at right angles to c", "isotope": "51V", "quadrupole_coupling_size_MHz": 0.705, "highest_NQR_line_MHz": 0.15}, "Mn": {"Vzz_1e21_V_per_m2": -1.51, "asymmetry": 0.0, "isotope": "55Mn", "quadrupole_coupling_size_MHz": 12.1, "highest_NQR_line_MHz": 3.62}}}, "ground_state": {"method": "r²SCAN", "program": "dft", "energy_above_hull_meV_per_atom": 21, "magnetic_order": "none"}, "notes_on_the_results": {"notes": ["By Löwdin's projections, V's d orbitals hold 4.00 electrons, and dxy + dx²−y² − (dxz + dyz)/2 − dz² is −0.16, with z along the axis of Vzz. These counts move charge from anions to cations, so they compare only between sites with like neighbours, and to about 0.03 electron. A positive imbalance makes Vzz more positive, but uneven p orbitals, which aren't counted, often outweigh it.", "At Ta and Mn, a coarser mesh of k-points may change the gradient by up to a quarter, or by 0.04 × 10²¹ V/m² where it is small.", "The remaining notes are on the crystal's structure and ground state.", "The crystal lies 21 meV per atom above another structure of this formula, one from the Materials Project in space group R-3m."]}, "run_times": {"this_property": ["r²SCAN single point with electric field gradients (12 atoms, 1,352 k-points): 12 s on 16 vCPUs (Intel Xeon).", "r²SCAN single point with electric field gradients (12 atoms, 700 k-points): 19 s on 4 vCPUs (Intel Xeon).", "r²SCAN single point (12 atoms, 700 k-points): 27 s on 4 vCPUs (Intel Xeon).", "Together these used 6.3 vCPU-minutes."]}}